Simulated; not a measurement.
{"formula": "BaAu6Al4", "space_group": "P1", "property": "Mössbauer parameters", "of": {"nucleus": "197Au"}, "method": {"name": "r²SCAN", "program": "dft", "known_error": "Those of linear gold(I) were 11 to 38% too small, and those of square-planar gold(III) up to 1.9 mm/s off, most of all where the measured one is near zero."}, "notes": ["Spin–orbit coupling is left out, which can move the gradients at and beside Au. In our tests it moved some heavy elements' by next to nothing, and Bi's in Bi₂Se₃ by over half.", "Where the asymmetry is near 1, the signs and Vzz's axis say little.", "The line was fitted to shifts from −1.47 to +2.45 mm/s, so one outside that range may be further off."], "values": {"sites": {"Au1": {"isomer_shift_mm_per_s": null, "quadrupole_splitting_mm_per_s": 3.51, "Vzz_1e21_V_per_m2": 29.7, "asymmetry": 0.85, "Vzz_axis": "at 76° to its shortest bond (to Al)"}, "Au2": {"isomer_shift_mm_per_s": null, "quadrupole_splitting_mm_per_s": 1.3, "Vzz_1e21_V_per_m2": 11.3, "asymmetry": 0.71, "Vzz_axis": "at 59° to its shortest bond (to Al)"}, "Au3": {"isomer_shift_mm_per_s": null, "quadrupole_splitting_mm_per_s": 3.69, "Vzz_1e21_V_per_m2": 33.9, "asymmetry": 0.41, "Vzz_axis": "at 74° to its shortest bond (to Al)"}, "Au4": {"isomer_shift_mm_per_s": null, "quadrupole_splitting_mm_per_s": 1.93, "Vzz_1e21_V_per_m2": 17.0, "asymmetry": 0.67, "Vzz_axis": "at 83° to its shortest bond (to Al)"}, "Au5": {"isomer_shift_mm_per_s": null, "quadrupole_splitting_mm_per_s": 1.67, "Vzz_1e21_V_per_m2": 15.1, "asymmetry": 0.54, "Vzz_axis": "along a"}, "Au6": {"isomer_shift_mm_per_s": null, "quadrupole_splitting_mm_per_s": 2.69, "Vzz_1e21_V_per_m2": 24.8, "asymmetry": 0.38, "Vzz_axis": "at 83° to its shortest bond (to Al)"}}}, "structure": {"cell": {"a": 6.594, "b": 6.648, "c": 6.838, "alpha": 118.38, "beta": 116.14, "gamma": 92.07}, "sites": [["Ba", "1a", 0, 0, 0], ["Au", "1a", 0.1077, 0.076, 0.584], ["Au", "1a", 0.2047, 0.5224, 0.0185], ["Au", "1a", 0.508, 0.5298, 0.4669], ["Au", "1a", 0.5855, 1.0142, 0.2511], ["Au", "1a", 0.6855, 0.3474, 0.7838], ["Au", "1a", 0.9502, 0.4488, 0.5108], ["Al", "1a", 0.4076, 0.6367, 0.8109], ["Al", "1a", 0.423, 0.9065, 0.4904], ["Al", "1a", 0.5269, 0.2648, 0.0347], ["Al", "1a", 0.9617, 0.633, 0.2718]], "relaxed_in": "r²SCAN", "starting_structure": "a calculated one from the Alexandria database"}, "ground_state": {"method": "r²SCAN", "program": "dft", "energy_above_hull_meV_per_atom": 77, "magnetic_order": "none"}, "notes_on_the_results": {"notes": ["The parameters are for atoms at rest. Velocities are for the γ ray of 77.3 keV. The splitting has the sign of eQVzz, for the ground level's tabulated quadrupole moment Q of +547 mb (Stone, IAEA, INDC(NDS)-0833, 2021). A site's number counts its element's sites in the structure's order.", "At Au1 the isomer shift comes out as +4.77 mm/s.", "At Au2 the isomer shift comes out as +3.13 mm/s.", "At Au3 the isomer shift comes out as +4.26 mm/s.", "At Au4 the isomer shift comes out as +3.89 mm/s.", "At Au5 the isomer shift comes out as +3.76 mm/s.", "At Au6 the isomer shift comes out as +4.21 mm/s.", "By Löwdin's projections in the DFT code, Au1's d orbitals hold 9.65 electrons, and dxy + dx²−y² − (dxz + dyz)/2 − dz² is −0.07, with z along the axis of Vzz; Au3's d orbitals hold 9.65 electrons, and dxy + dx²−y² − (dxz + dyz)/2 − dz² is −0.07, with z along the axis of Vzz; Au6's d orbitals hold 9.65 electrons, and dxy + dx²−y² − (dxz + dyz)/2 − dz² is −0.09, with z along the axis of Vzz. These counts move charge from anions to cations, so they compare only between sites with like neighbours, and to about 0.03 electron. A positive imbalance makes Vzz more positive, but uneven p orbitals, which aren't counted, often outweigh it.", "The isomer shift is against a source in Pt, from the density at the nucleus by a straight line that is fitted to the measured shifts of 12 sites. It misses those by nearly a fifth of their range, so the shift isn't given as a value."]}, "run_times": {"this_property": ["r²SCAN single point with electric field gradients (11 atoms, 900 k-points): 2.1 min on 16 vCPUs (Intel Xeon).", "r²SCAN single point with electric field gradients on a coarser k-mesh as a check (11 atoms, 448 k-points): 1.9 min on 4 vCPUs (Intel Xeon).", "r²SCAN single point (11 atoms, 448 k-points): 38 s on 16 vCPUs (AMD EPYC).", "Together these used 52 vCPU-minutes."]}}